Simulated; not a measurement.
{"formula": "SrSc2Se4", "space_group": "Cmcm", "property": "electronic permittivity and Born charges", "method": {"name": "HSE06 perturbation theory, with the ions held, on the structure from r²SCAN+rVV10", "program": "dft", "known_error": "In our tests of HSE06 on 19 crystals without moments, the electronic permittivity was typically 2% from the measured one, and at worst 35% too low."}, "notes": ["The indices and the reflectance, at normal incidence, hold well below the gap and above the vibrations, and the polarisability is by Clausius and Mossotti's relation. A single permittivity is a mean over directions, and the single index and the reflectance follow from the mean electronic permittivity. The principal indices are listed lowest first, and the birefringence is their spread.", "Tensors have x along a and y in the plane of a and b, and a Born tensor is that of the atom at its site's listed position, with a row for each direction of the field. An element's sites are numbered in the structure's order.", "The structure's stability wasn't tested in HSE06."], "caution": "Some of these results are doubtful; see the notes after them.", "structure": {"cell": {"a": 3.958, "b": 12.882, "c": 13.45}, "sites": [["Sr", "4c", 0, 0.1108, 0.25], ["Sc", "8f", 0, 0.3652, 0.067], ["Se", "4a", 0, 0, 0], ["Se", "4c", 0, 0.4346, 0.25], ["Se", "8f", 0, 0.2689, 0.6115]], "relaxed_in": "r²SCAN+rVV10", "starting_structure": "a calculated one from the Alexandria database"}, "values": {"electronic_permittivity": 7.13, "refractive_index": 2.67, "principal_refractive_indices": [2.634, 2.674, 2.702], "birefringence": 0.068, "reflectance_below_the_gap": 0.207, "electronic_polarisability_Å3_per_formula_unit": 27.5, "electronic_permittivity_tensor": [[7.3, 0, 0], [0, 6.94, 0], [0, 0, 7.15]], "born_charges_e": [{"site": "Sr", "mean": 2.62, "tensor": [[2.42, 0, 0], [0, 2.89, 0], [0, 0, 2.56]]}, {"site": "Sc", "mean": 3.95, "tensor": [[4.33, 0, 0], [0, 3.61, 0.26], [0, 0.55, 3.91]]}, {"site": "Se1", "mean": -2.85, "tensor": [[-3.76, 0, 0], [0, -2.95, 0.79], [0, 0.81, -1.83]]}, {"site": "Se2", "mean": -2.72, "tensor": [[-1.45, 0, 0], [0, -2.28, 0], [0, 0, -4.44]]}, {"site": "Se3", "mean": -2.48, "tensor": [[-2.94, 0, 0], [0, -2.44, -0.08], [0, -0.05, -2.06]]}]}, "ground_state": {"method": "r²SCAN+rVV10", "program": "dft", "energy_above_hull_meV_per_atom": 29, "magnetic_order": "none"}, "notes_on_the_results": {"notes": ["Those differ slightly, which adds to the error of any difference between the runs, and can by itself fail a check.", "The field's k-mesh was a little too coarse. So HSE06's response is corrected by two thirds of the change that r²SCAN shows from that mesh to a converged one, since HSE06's electronic permittivity changed by about that share in our tests. Uncorrected, the mean electronic permittivity is 6.96.", "Where the gap without exact exchange is narrow or closed, as it is here, HSE06's electronic permittivity can be far off.", "The remaining notes are on the crystal's structure and ground state.", "The crystal lies 29 meV per atom above another structure of this formula, one built by analogy with a form of SrLu₂Se₄, in space group Pnma.", "At its size, the gap in r²SCAN+rVV10 is typically 20 to 40% too narrow, by our tests, and can be under half the real one."]}, "run_times": {"this_property": ["HSE06 single point (14 atoms, 24 k-points): 24 s on 16 vCPUs (Intel Xeon).", "HSE06 DFPT permittivity and Born charges with their ground state (14 atoms, 24 k-points): 16 min on 32 vCPUs (Intel Xeon).", "r²SCAN DFPT permittivity and Born charges with their ground state (14 atoms, 24 k-points): 2.2 min on 16 vCPUs (Intel Xeon).", "r²SCAN DFPT permittivity and Born charges with their ground state (14 atoms, 80 k-points, further k-points of its own for the field's response): 70 s on 16 vCPUs (AMD EPYC).", "Together these used 9.3 vCPU-hours."]}}